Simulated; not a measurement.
{"material": "amorphous As₁₂Ge₈S₈₀", "family": "infrared chalcogenide glasses", "design": {"base": "S", "second": "As", "second_percent": 12, "third": "Ge", "third_percent": 8, "fourth": null, "fourth_percent": 0}, "nominal_atomic_percent": {"As": 12.0, "Ge": 8.0, "S": 80.0}, "method": "One cell of this glass, which learned potentials quenched from the melt and DFT then relaxed. One cell's values scatter about the glass's. The melts were cooled under a load, which was chosen to bring six trial glasses near their measured densities. So fast a quench leaves more disorder than a real glass has, and the composition may really crystallise or unmix. VASP then calculated the cells in r²SCAN+rVV10 at one k-point, without spin. A learned potential proposes how the ions follow a strain or a field, and directions in which it slides are pinned. That can leave one cell's modulus a fifth too high. The moduli are Voigt's averages, an upper bound. Neighbours are counted within 0.4 Å of the sum of their covalent radii but not across four-membered rings, and their means are over the atoms. The mean bond length averages each kind of bond's median. The formation energy is from the elements' crystals and molecules, with no correction. The electrons' responses are plain r²SCAN's. The spectrum is of independent electrons on a finer mesh, with the empty bands raised by HSE06's shift. Tauc's line is fitted where α is 100,000 to 400,000 per cm. The index is at 1550 nm, from that spectrum alone. The index leaves out the defects' absorption, below the Tauc gap or under 0.25 eV in r²SCAN. A nearly gapless cell's index can be a fifth from the others'.", "check_against_measurements": {"summary": "Against measurements on chalcogenide films and glasses, this method's mean error, and its root-mean-square error in a change, were: density 3% low and 4% (32 cases, and 1 with no value); Young's modulus 14% low and 20% (32 cases); index 7% high and 11% (18 cases); dielectric constant κ 4% high and 24% (8 cases, and 2 with no value); Tauc gap 22% low and 29% (27 cases). Over amorphous materials of all sorts, they were 1% high and 2% for 50 bond lengths, and 1% high and 13% for 53 coordination numbers. Between like materials the Tauc gap did no better than predicting no change. There were too few cases to judge dielectric constant κ. No formation energy or thermal conductivity was compared.", "properties": {"density": {"bar": "met", "least_change_taken_as_resolved": "10%"}, "Young's modulus": {"bar": "missed, with an error in a change of 20%, against a bar of 13% and 44% for predicting no change", "least_change_taken_as_resolved": "22%"}, "refractive index": {"bar": "missed, with an error in a change of 11%, against a bar of 3.5% and 22% for predicting no change", "least_change_taken_as_resolved": "13%"}, "mean bond length": {"bar": "missed, with an error in a change of 2.7% among films, against a bar of 2% and 22% for predicting no change", "least_change_taken_as_resolved": "4%"}, "mean coordination number": {"bar": "missed, with an error in a change of 13% (15% among films), against a bar of 10% and 69% for predicting no change", "least_change_taken_as_resolved": "17%"}}, "failed": {"Tauc gap, between like materials": "an error in a change of 29%, against a bar of 9% and 24% for predicting no change"}}, "atoms_in_the_cell": {"As": 12, "Ge": 8, "S": 80}, "density_g_per_cm3": 2.492, "youngs_modulus_gpa": 12.249, "mean_coordination": 2.28, "mean_bond_length_angstrom": 2.18, "formation_energy_ev_per_atom": -0.046, "bulk_modulus_gpa": 9.157, "shear_modulus_gpa": 4.796, "failures": [], "structure_from_the_learned_potential": {"cubic_cell_side_angstrom": 13.814, "positions_angstrom": {"As": [[2.662, 0.596, 7.378], [1.81, 12.527, 3.446], [0.938, 10.182, 7.061], [3.842, 6.281, 7.684], [3.07, 7.942, 13.672], [9.223, 7.241, 3.501], [3.383, 11.836, 11.911], [10.966, 8.831, 0.34], [11.465, 12.546, 8.365], [7.523, 5.005, 1.364], [4.805, 11.641, 5.016], [6.001, 8.918, 2.885]], "Ge": [[0.896, 6.676, 7.452], [4.758, 8.017, 10.654], [10.319, 6.646, 9.274], [9.25, 1.407, 1.255], [13.434, 10.586, 1.67], [10.98, 4.109, 3.248], [4.767, 0.596, 10.023], [5.78, 5.062, 12.739]], "S": [[3.479, 9.969, 0.885], [4.711, 9.429, 4.659], [13.354, 12.751, 1.062], [6.743, 0.629, 6.51], [0.849, 1.152, 11.966], [10.809, 8.052, 7.611], [9.21, 6.522, 1.327], [3.057, 2.594, 3.548], [2.085, 5.504, 8.917], [10.728, 12.786, 6.237], [10.833, 10.742, 12.908], [12.387, 12.046, 5.235], [6.739, 9.009, 11.259], [11.519, 9.751, 2.374], [4.959, 5.802, 10.815], [13.304, 5.191, 12.445], [4.791, 3.067, 12.772], [9.835, 11.28, 9.374], [2.816, 8.666, 11.567], [8.945, 11.147, 13.658], [6.976, 11.971, 4.488], [1.547, 13.13, 1.263], [2.818, 4.624, 3.541], [1.042, 11.623, 8.876], [9.517, 13.518, 11.912], [8.575, 1.218, 12.9], [2.522, 7.088, 5.999], [6.961, 3.746, 7.467], [4.383, 0.045, 12.14], [0.235, 8.572, 8.467], [4.037, 12.536, 3.079], [10.596, 4.547, 8.471], [12.089, 0.997, 3.032], [4.542, 12.514, 8.813], [11.335, 7.436, 11.118], [13.811, 2.491, 10.659], [1.37, 1.906, 4.515], [7.208, 1.456, 2.183], [1.17, 10.311, 3.222], [7.303, 10.805, 2.838], [12.622, 5.569, 2.806], [5.638, 6.235, 0.795], [4.782, 10.933, 13.471], [1.682, 2.429, 13.371], [7.751, 2.465, 3.935], [12.638, 10.233, 6.136], [0.666, 13.486, 8.139], [8.127, 6.506, 9.683], [5.268, 3.623, 6.43], [13.215, 6.618, 10.975], [4.858, 11.162, 10.292], [4.284, 8.368, 8.507], [11.604, 2.331, 4.497], [7.875, 4.385, 13.012], [9.035, 7.845, 6.56], [0.867, 7.837, 0.394], [0.031, 4.204, 1.768], [7.019, 7.114, 3.977], [6.713, 3.306, 9.505], [8.098, 11.963, 8.523], [2.849, 3.673, 12.288], [12.371, 3.499, 11.74], [8.679, 9.165, 0.516], [8.359, 9.715, 6.135], [12.551, 4.212, 8.01], [13.148, 5.394, 6.438], [6.896, 1.327, 9.894], [0.094, 9.607, 13.498], [9.61, 5.235, 4.576], [1.56, 2.397, 6.488], [3.301, 1.96, 9.084], [11.181, 0.499, 11.0], [5.264, 1.521, 5.617], [8.522, 1.262, 5.291], [10.709, 0.776, 9.02], [10.433, 13.724, 2.488], [7.2, 10.298, 7.746], [7.927, 7.403, 11.542], [1.864, 5.023, 1.736], [10.358, 3.36, 1.216]]}}, "structure_relaxed_by_dft": {"cubic_cell_side_angstrom": 13.917, "positions_angstrom": {"As": [[2.64, 0.589, 7.583], [1.942, 12.543, 3.432], [0.949, 10.381, 7.219], [3.905, 6.49, 7.675], [3.082, 7.94, 13.716], [9.321, 7.214, 3.444], [3.574, 11.821, 12.07], [11.016, 8.962, 0.343], [11.49, 12.836, 8.45], [7.607, 5.049, 1.248], [4.878, 11.72, 4.979], [6.224, 9.064, 2.882]], "Ge": [[0.934, 6.819, 7.461], [4.826, 8.106, 10.675], [10.402, 6.726, 9.346], [9.252, 1.28, 1.286], [13.54, 10.666, 1.666], [10.968, 4.041, 3.249], [4.765, 0.555, 10.188], [5.85, 5.102, 12.704]], "S": [[3.505, 9.939, 0.878], [4.93, 9.493, 4.679], [13.508, 12.856, 1.102], [6.796, 0.68, 6.589], [0.864, 1.229, 12.059], [10.875, 8.148, 7.679], [9.334, 6.519, 1.264], [2.943, 2.576, 3.699], [2.152, 5.612, 8.877], [10.791, 12.896, 6.289], [10.973, 10.857, 13.001], [12.491, 12.187, 5.333], [6.847, 9.04, 11.217], [11.612, 9.897, 2.407], [4.991, 5.876, 10.79], [13.44, 5.274, 12.434], [4.801, 3.124, 12.732], [9.998, 11.411, 9.433], [2.878, 8.736, 11.631], [9.082, 11.287, 13.776], [7.074, 12.057, 4.601], [1.595, 13.228, 1.285], [2.678, 4.592, 3.651], [0.887, 11.773, 9.06], [9.565, 13.579, 12.014], [8.46, 0.994, 13.084], [2.553, 7.304, 6.007], [7.031, 3.667, 7.62], [4.38, 0.044, 12.322], [0.275, 8.686, 8.546], [4.154, 12.487, 2.964], [10.771, 4.641, 8.563], [12.116, 0.972, 3.022], [4.535, 12.566, 8.976], [11.453, 7.56, 11.152], [13.891, 2.509, 10.719], [1.292, 1.869, 4.729], [7.211, 1.321, 2.238], [1.176, 10.365, 3.218], [7.523, 10.965, 2.942], [12.594, 5.515, 2.779], [5.748, 6.314, 0.645], [4.903, 10.851, 13.651], [1.683, 2.533, 13.45], [7.712, 2.446, 3.921], [12.783, 10.378, 6.235], [0.611, 13.638, 8.268], [8.21, 6.456, 9.748], [5.342, 3.659, 6.579], [13.319, 6.705, 10.981], [5.137, 11.32, 10.483], [4.273, 8.571, 8.559], [11.589, 2.292, 4.511], [7.94, 4.381, 13.004], [9.167, 7.885, 6.548], [0.864, 7.866, 0.334], [13.861, 4.211, 1.726], [7.109, 7.148, 3.913], [6.692, 3.252, 9.654], [8.196, 11.959, 8.602], [2.843, 3.826, 12.43], [12.488, 3.569, 11.774], [8.758, 9.292, 0.461], [8.458, 9.749, 6.16], [12.74, 4.345, 8.053], [13.299, 5.505, 6.46], [6.912, 1.272, 10.017], [0.068, 9.634, 13.595], [9.598, 5.208, 4.55], [1.554, 2.392, 6.679], [3.309, 1.965, 9.273], [11.095, 0.675, 11.052], [5.283, 1.563, 5.764], [8.528, 1.322, 5.319], [10.544, 0.901, 9.092], [10.484, 13.749, 2.513], [7.367, 10.262, 7.851], [7.992, 7.409, 11.573], [1.777, 5.021, 1.824], [10.31, 3.27, 1.224]]}}, "run_times": ["melt and quench on a learned NEP in LAMMPS, and an anneal on PET-MAD-S 1.6, 6 runs (100 atoms): 832 to 1,259 s each on 4 vCPUs (AMD EPYC, Intel Xeon).", "r²SCAN+rVV10 relaxation in VASP, 6 runs (100 atoms): 391 to 754 s each on 16 vCPUs (AMD EPYC, Intel Xeon).", "r²SCAN response to a field in VASP, 4 runs (100 atoms): 933 to 1,790 s each on 16 vCPUs (AMD EPYC, Intel Xeon).", "r²SCAN+rVV10 force constants in VASP, 4 runs (100 atoms): 404 to 683 s each on 16 vCPUs (AMD EPYC, Intel Xeon).", "r²SCAN+rVV10 elastic constants in VASP, 6 runs (100 atoms): 658 to 1,173 s each on 16 vCPUs (AMD EPYC, Intel Xeon).", "HSE06 levels in VASP, 4 runs (100 atoms): 168 to 207 s each on 16 vCPUs (AMD EPYC, Intel Xeon).", "r²SCAN optical spectrum in VASP, 4 runs (100 atoms): 363 to 850 s each on 16 vCPUs (AMD EPYC, Intel Xeon)."]}